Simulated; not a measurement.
{"formula": "Ra4CaU3O12", "space_group": "C2/m", "property": "band gap", "method": {"name": "HSE06, without phonons or spin–orbit coupling", "program": "dft", "known_error": "We have no test on such magnets, and in our tests on four magnetic dioxides of actinides HSE06 missed the measured gap by 0.3 eV on average."}, "notes": ["Spin–orbit coupling, which is left out, splits a partly filled f shell, and may change this gap markedly.", "The remaining notes are on the crystal's structure and ground state.", "Nearly all the compounds of Ra from which the hull is built are copies of like elements' compounds, so a missing competing phase is likelier than usual.", "The ground state's moments on uranium are the spins alone, without the orbital moments that spin–orbit coupling brings. The real moments on uranium, and their order, may be quite different, or they may vanish.", "r²SCAN+U can choose the wrong magnetic order, or give one to a crystal that really has none.", "With a U, an order of the f orbitals can distort a crystal far more than it really does."], "caution": "The crystal's structure or ground state is in some doubt; see the notes after the results.", "structure": {"cell": {"a": 8.847, "b": 12.596, "c": 7.677, "beta": 125.02}, "sites": [["Ra", "2a", 0, 0, 0], ["Ra", "2b", 0, 0.5, 0], ["Ra", "4f", 0.25, 0.25, 0.5], ["Ca", "2c", 0, 0, 0.5], ["U", "2d", 0, 0.5, 0.5], ["U", "4e", 0.25, 0.25, 0], ["O", "4g", 0, 0.2729, 0], ["O", "4i", 0.2816, 0, 0.5407], ["O", "8j", 0.1115, 0.134, 0.7648], ["O", "8j", 0.1537, 0.3706, 0.7577]], "relaxed_in": "r²SCAN+U (U = 1 eV on uranium)", "starting_structure": "a guess, made by putting other elements into another crystal's structure, with its cell estimated from like compounds, by learned potentials and a fit to DFT's volumes"}, "values": {"band_gap_eV": 2.05, "gap_type": null, "least_direct_gap_eV": null, "band_gap_with_spin_orbit_eV": null, "sizes_of_the_largest_moments_within_atomic_spheres_μB": {"U": 1.57}}, "ground_state": {"method": "r²SCAN+U", "program": "dft", "energy_above_hull_meV_per_atom": 0, "band_gap_eV": 1.09, "band_gap_with_spin_orbit_eV": 0.67, "magnetic_order": "antiferromagnetic"}, "notes_on_the_results": {"notes": ["Whether the gap is direct is left open, since the calculated cell, of 40 atoms, is nearly 8 copies of a smaller one, whose bands it folds together.", "HSE06 with spin–orbit coupling isn't set up here for magnets. The change that the coupling makes in r²SCAN+U would leave a gap of 1.63 eV, but what it does to this partly filled shell there needn't hold in HSE06.", "The remaining notes are on the crystal's structure and ground state.", "The crystal's relaxation began in space group Im-3m with 20 atoms in the primitive cell, and didn't keep that symmetry.", "The ground state's band edges weren't searched for again with spin–orbit coupling, so its gap with that may be too wide."]}, "run_times": {"this_property": ["HSE06 single point with band energies, 2 runs (40 atoms, 8 k-points, bands at 2 k-points, spin-polarised): 18 to 21 min each on 32 vCPUs.", "PBEsol+U single point, 2 runs (40 atoms, 4 k-points, spin-polarised): 1.9 to 5.5 min each on 4 vCPUs (Intel Xeon).", "PBEsol+U search for the lowest filling of the orbitals (40 atoms, 4 k-points, spin-polarised, light settings): 2.4 min on 4 vCPUs (Intel Xeon).", "Together these used 22 vCPU-hours."]}}